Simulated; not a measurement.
{"formula": "Er5C2Br9", "space_group": "P2_1/c", "property": "refractive index and optical absorption", "method": {"name": "r²SCAN+rVV10 by independent particles, moved to HSE06's gap, without excitons, local fields, phonons or spin–orbit coupling", "program": "our DFT code", "known_error": "We have no test with 4f electrons held in the core, and in our tests on 54 other crystals with direct gaps over 1.2 eV, it missed the refractive index measured below the gap by 3% on average."}, "notes": ["Local fields, which are strong in a molecule or a molecular ion, would lower the index most along its bonds, and can halve the birefringence. The 4f electrons of Er are held in the core, so every transition from or to them is missing, and the real crystal can absorb light below these onsets.", "The onsets share the error of HSE06's gap. In our tests on six semiconductors with 4f electrons in the core, HSE06's gap was narrower than the measured one, mostly an edge of absorption, by 0.35 eV on average and by up to 0.6.", "Coordinates of k are in the reciprocal axes of the conventional cell.", "The remaining notes are on the crystal's structure and ground state.", "Er is calculated as trivalent, with its 4f electrons held in the core, so their moment and levels are left out. Its PAW file is pslibrary's, regenerated with an added f projector that was set by agreement with VASP."], "caution": "Some of these results are doubtful; see the notes after them.", "values": {"refractive_index_at_long_wavelengths": 2.19, "electronic_permittivity": 4.81, "refractive_index_at_589_nm": 2.24, "refractive_index_at_589_nm_by_polarisation": {"at 51° from c": 2.17, "along b": 2.26, "at 20° from a": 2.3}, "birefringence_at_long_wavelengths": 0.072, "birefringence_at_589_nm": 0.132, "abbe_number": null, "onset_of_direct_absorption_at_1_per_μm_eV": 1.88, "onset_above_band_gap_eV": 0.43, "onset_of_direct_absorption_at_10_per_μm_eV": 2.95, "direct_absorption_at_589_nm_per_μm": 0.018, "efficiency_of_an_ideal_solar_cell_0.5_μm_thick_by_direct_absorption_percent": 14.4}, "structure": {"cell": {"a": 9.664, "b": 16.108, "c": 13.1, "beta": 121.3}, "sites": [["Er", "4e", 0.0018, 0.0565, 0.2628], ["Er", "4e", 0.0107, 0.6623, 0.7217], ["Er", "4e", 0.1647, 0.042, 0.0361], ["Er", "4e", 0.2192, 0.6864, 0.5539], ["Er", "4e", 0.3628, 0.5576, 0.8123], ["C", "4e", 0.072, 0.5294, 0.6697], ["C", "4e", 0.129, 0.589, 0.6182], ["Br", "4e", 0.086, 0.1993, 0.1712], ["Br", "4e", 0.0953, 0.0682, 0.6503], ["Br", "4e", 0.1016, 0.6911, 0.1406], ["Br", "4e", 0.2897, 0.1765, 0.9688], ["Br", "4e", 0.3092, 0.6827, 0.94], ["Br", "4e", 0.3116, 0.5676, 0.4429], ["Br", "4e", 0.317, 0.059, 0.4607], ["Br", "4e", 0.4775, 0.0659, 0.2397], ["Br", "4e", 0.484, 0.1821, 0.7457]], "relaxed_in": "r²SCAN+rVV10", "starting_structure": "a measured one from the Crystallography Open Database"}, "ground_state": {"method": "r²SCAN+rVV10", "program": "our DFT code", "energy_above_hull_meV_per_atom": 0, "magnetic_order_without_4f_moments": "none"}, "notes_on_the_results": {"notes": ["Every transition is moved up by 0.47 eV, which makes the least direct gap 1.46 eV, as in HSE06. That is also its band gap, to within 0.02 eV.", "The transition across r²SCAN+rVV10's least direct gap, at the zone-boundary point k = (0, 0.5, 0.5), is forbidden or nearly so: its Kane energy 2|p|²/m is under 0.01 eV. The first transition at that point whose mean Kane energy is 1 eV or more lies 1.58 eV higher.", "Direct absorption that is under 1 per μm, but can still matter in a thick piece, begins at the least direct gap of 1.46 eV.", "Some polarisation reaches 1 per μm at 1.49 eV, but from 1.63 to 1.86 eV none does, and only at 1.99 eV do they all. The first polarisation lies nearly perpendicular to the ab plane and the last along a, 90° apart. In between, the strongest absorption falls back to 0.00 per μm, at 1.77 eV.", "Up to 8 eV, the mean ε₂, smoothed by 0.1 eV, has peaks of 0.64 at 2.0 eV, 1.3 at 3.0 eV, 7.1 at 3.9 eV and 4.6 at 6.6 eV.", "Light of 589 nm lies above the direct gap, so the index there is the real part of a complex one, which we haven't tested and which can change fast with the wavelength. The mean index rises by 0.0045 from 656 to 486 nm, for an Abbe number of 276.4, which doesn't count, since the crystal absorbs at or near those wavelengths.", "Sunlight (AM1.5G) offers 31.0 mA/cm² above the band gap of 1.45 eV, of which a film 500 nm thick on a mirror, with no reflection at its front, absorbs 13.9. With only the radiative loss of a perfect absorber with that gap, a film's efficiency would be 14.4%.", "A weaker band lies below the main absorption, and the onset at 1 per μm may be either's.", "The remaining notes are on the crystal's structure and ground state.", "At its size, the gap in r²SCAN+rVV10 is typically 20 to 40% too narrow, by our tests, and can be under half the real one."]}, "run_times": {"this_property": ["Our DFT code, HSE06 single point with band energies (64 atoms, 3 k-points, bands at 7 k-points): 66 min on 32 vCPUs (Intel Xeon).", "Our DFT code, r²SCAN+rVV10 single point with independent-particle optics (64 atoms, 24 k-points, 661 bands, k·p interpolation between the k-points): 6.3 min on 16 vCPUs (Intel Xeon).", "Our DFT code, r²SCAN+rVV10 single point with independent-particle optics (64 atoms, 24 k-points, 1 k-point for the optics, 196 empty bands): 3.3 min on 16 vCPUs (Intel Xeon).", "Together these used 38 vCPU-hours."]}}